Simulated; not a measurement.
{"step": "AlH(CH3)2* → AlH(CH3)* + CH3*", "covered_by": "N(CH3)2*, 5 in the cell, or 3.6 a nm²", "face": "Al₃Ta(110)", "about": "Part of a network of reactions for the thermal atomic layer deposition of Al3Ta on itself. The slab was cut from the crystal at rev-vdW-DF2's lattice (a = 3.846, c = 8.550 Å), and is 8.1 Å thick, with its lowest 57% of atoms held and Al outermost. In rev-vdW-DF2 it had the lowest surface energy of 23 endings of 9 low-index faces that aren't polar, each in its smallest cell, at chemical potentials midway between those of the film's equilibria with its two neighbouring solids. In rev-vdW-DF2's tests of this slab with Cl, CO and an adatom, a finer k-mesh than the energies' moved an energy of adsorption by up to 0.01 eV (0.7%), a wider cell (where the site was the same) by 0.01 eV (0.6%), and more held layers by 0.04 eV (2.3%), where the percentages are of those energies' mean size.", "method": "Plane-wave PAW DFT in our DFT code. rev-vdW-DF2 made the structures and vibrations, from starts that learned potentials proposed, and r²SCAN+rVV10, optB88-vdW and RPBE are single points on those structures. optB88-vdW is close kin to rev-vdW-DF2, so their agreement shows little. RPBE has no dispersion, so it binds large fragments too weakly, to the slab and to each other. A star marks what is adsorbed. Energies are electronic, with no zero-point energy unless they say so. PET-MAD ran with D3 dispersion. The slab is Al66Ta18, with its lowest 48 atoms held, in a cell of 1.40 nm² by 25 Å, with a dipole correction. Its k-mesh is 2×2 shifted for structures and 3×3 for energies, which are extrapolated from a Gaussian smearing of 0.2 eV. Each energy had a search for lower electronic states. rev-vdW-DF2's also tested for a magnet, and the other methods have spin only where it found one. In a bond or a structure the slab's atoms are marked (s) and the layer's (l), and z is from the slab's highest atom under the layer alone. Atoms count as bonded within 1.22 times the sum of their covalent radii plus 0.1 Å, and hollows of different stacking aren't told apart. Wavenumbers are with the slab held still, so by the reduced mass the stretch of a bond to one of its atoms is too low, by up to about half where that atom is much the lighter. The layer is held still too, so the stretch of a heavy atom's bond to one of its light atoms can be several times too low. The layer's copies are spectators, and whatever the equation names is added to them. Every structure has that same count, which stay whole on the slab but are arranged anew, and its energy is taken against the layer alone, as its own search arranged it, which needn't be the lowest way. What is added can squeeze the spectators into the rest of a small cell, which can cost more than on a wide face at this coverage. Only a metal atom that is added, bare or in a complex, may bond to spectators, and not if one of its ligands is their like. Any other bond to one counts as another species, and so as another step. Whether such a layer would form, or last at a process's temperature, isn't tested here. Each reactant and product is at its lowest found, in a cell of its own with the whole layer. But AlH(CH3)2* was sought by landing the free molecule, so a lower form may lie behind a barrier. A path may pass through such a form, and the values still count from the given one.", "the_layer_alone_in_rev-vdW-DF2": {"copies_by_their_bonds": {"N to 2 Al": 5}}, "search": "The learned potential PET-MAD began 18 scans and 40 guesses with the bonds half made, tried tops in 80 further arrangements of the spectators, and refined the lowest. DFT tried 1 of its lowest paths, and a lower one may exist. Moves between sites, of the spectators too, are taken to be faster than the step.", "known_errors": ["Against 15 barriers of small molecules on Ru, Rh, Ir and NiAl, derived from measurements (three are those of functionals that match molecular beams, one of them RPBE), the mean absolute error was 0.41 eV (46% of the mean size) in rev-vdW-DF2, 0.50 (55%) in r²SCAN+rVV10, 0.35 (39%) in optB88-vdW and 0.16 (18%) in RPBE. On average rev-vdW-DF2 put the 7 from the gas 0.56 eV (77%) too low, the 5 splittings on the surface 0.29 eV (31%) too low and the 3 recombinations 0.28 eV (22%) too high. In rev-vdW-DF2, 29 differences between them of over 0.2 eV (0.87 on average) were 58% off, and 86% had the right sign. So rev-vdW-DF2 missed our pass mark (0.2 eV and 25%, with differences under 50% off and 85% right in sign). RPBE met it. Trends between faces are barely tested. No measured case had a halogen, a precursor or a large ligand, or was on Mo or a silicide.", "In all 26 whole reactions that were checked against tabulated enthalpies (of metal halides, carbonyls and RuO₄), all four methods put the way from the gaseous precursor to the film too far uphill, by a mean 1.6 to 1.9 eV a molecule (47% to 57% of the mean size). Their spread doesn't show this error, and how it's shared among the steps is unknown.", "That check is of clean faces. Among spectators only two values were checked, water's binding among O on Ru and CO's barrier to burning among O on Rh (with 0.44 of a layer, against the measured 0.5), and the mean absolute error was 0.18 eV (20% of the mean size) in rev-vdW-DF2, 0.33 (37%) in r²SCAN+rVV10, 0.18 (21%) in optB88-vdW and 0.27 (30%) in RPBE. These are too few for a pass.", "A lower arrangement may exist. A fragment that is no step's reactant has seldom had such a start.", "Of 161 random states and tops on covered faces, a search twice as long from another seed found one lower by over 0.1 eV for 29 (18%), by 1.12 eV at most, and only a higher one for 25. It found one for 1 of the 2 that had none.", "In 14 random cases with no spin in the narrower cells, VASP's r²SCAN+rVV10 gave the saddles' heights over their two ends within 0.008 eV of this program's on average (1.0% of their mean size), and 0.04 eV at worst."], "outcome": "On the lowest proposed path DFT couldn't converge this step's saddle, so the barrier is only an estimate, which may be too high or too low. The top is no stationary point: DFT relaxed it with its reacting coordinates held where PET-MAD's path was highest, and with springs on any other bond within the adsorbate that was about to part. ", "top_above_the_reactants_eV": {"clean": {"r²SCAN+rVV10": 0.54, "optB88-vdW": 0.53, "RPBE": 0.49}}, "top_above_the_free_molecule_eV": {"clean": {"r²SCAN+rVV10": -1.41, "optB88-vdW": -1.12, "RPBE": -0.52}}, "top_above_the_products_eV": {"clean": {"r²SCAN+rVV10": 0.13, "optB88-vdW": 0.26, "RPBE": 0.34}}, "reaction_energy_eV": {"covered": {"rev-vdW-DF2": -0.58, "r²SCAN+rVV10": -0.49, "optB88-vdW": -0.63, "RPBE": -0.8, "range": "0.31 eV, 50% of their mean size (0.14 eV without RPBE)", "signs": "agree"}, "clean": {"rev-vdW-DF2": 0.29, "r²SCAN+rVV10": 0.41, "optB88-vdW": 0.27, "RPBE": 0.15}}, "in_rev-vdW-DF2": {"apart": {"AlH(CH3)2*": "Al to 2 Al and 1 Ta; C to 1 Al; H to 1 Al", "AlH(CH3)*": "Al to 3 Al and 1 Ta; H to 1 Al; Al to a spectator's N", "CH3*": "C to 1 Al"}, "at_the_top": {"bonds_to_the_slab_Å": {"Al1–Ta(s)": [2.88], "Al1–Al(s)": [2.99, 3.05, 3.14], "C6–Al(s)": [2.54], "H10–Ta(s)": [1.84]}, "own_bonds_Å": {"Al1–C2": 1.99, "Al1–C6": 2.09, "Al1–H10": 1.89}, "bader_charge_e": -0.45, "bader_charges_e": {"Al1": 2.12, "C2": -0.69, "C6": -0.76}, "work_function_eV": {"the_layer_alone": 3.1, "with_it": 3.3}, "wavenumbers_cm-1": "61 125 148 162 194 219 267 274 291 392 457 550 572 613 651 672 744 1174 1219 1372 1393 1404 1417 1644 2850 2902 2927 2978 2987 3001", "to_the_nearest_spectators_Å": ["Al1–N(l) 2.04", "H3–H(l) 2.26", "H9–H(l) 2.38"], "structure_Å": "Al1 0.00 0.00 1.54; C2 1.61 0.18 2.69; H3 2.00 1.21 2.71; H4 1.38 -0.10 3.73; H5 2.44 -0.47 2.35; C6 -1.05 -1.59 2.39; H7 -1.77 -1.11 3.08; H8 -0.24 -2.04 2.99; H9 -1.64 -2.47 2.04; H10 -1.14 0.23 0.04; Ta(s) 0.07 0.04 -1.34; Al(s) 1.45 -2.13 -0.26; Al(s) -1.31 2.33 0.07; Al(s) -1.32 -2.14 -0.08; N(l) -1.07 1.68 1.98; H(l) 4.26 1.17 2.81; H(l) 0.09 -4.06 1.63"}}, "notes": ["In RPBE the reactant lies above the free molecule at this structure, so barriers and rates from that state mean little there."], "doubts": ["The barrier to getting through the layer from the gas has no estimate here, and may be what limits this step.", "Some of these results are doubtful; see the notes after them."], "notes_on_the_results": {"doubts": ["In rev-vdW-DF2 1 of 5 starts of AlH(CH3)* didn't stay as they were. The lowest of those became Al(CH3)* + H*, 0.36 eV above the given state, which may be short-lived."]}, "run_times": ["a search for a fragment's layers with the learned potential PET-MAD (174 atoms): 5,022 s on 16 vCPUs (AMD EPYC).", "anneals by molecular dynamics, and relaxations with a learned potential, and not DFT (129 atoms): 74 s on one shared H100.", "relaxations with a learned potential, and not DFT (129 atoms): 1 s on one shared H100.", "rev-vdW-DF2 relaxation of a slab in our DFT code, 5 runs (129 atoms): 98 to 237 s each on 16 vCPUs (AMD EPYC).", "rev-vdW-DF2 single point on a slab in our DFT code, with a search for lower electronic states, 3 runs (129 to 139 atoms): 54 to 457 s each on 16 vCPUs (AMD EPYC, Intel Xeon).", "a search for a fragment's poses with the learned potential PET-MAD (94 atoms): 1,021 s on 16 vCPUs (Intel Xeon).", "a search for a step's saddles with the learned potential PET-MAD, 2 runs (94 to 139 atoms): 1,071 to 2,109 s each on 16 vCPUs (AMD EPYC).", "a search for a fragment's poses among spectators with the learned potential PET-MAD (139 atoms): 1,144 s on 16 vCPUs (AMD EPYC).", "rev-vdW-DF2 search for a saddle and its ends in our DFT code, with the learned potential PET-MAD choosing the steps (139 atoms): 2,391 s on 16 vCPUs (AMD EPYC).", "r²SCAN+rVV10 single point on a slab in our DFT code, with a search for lower electronic states, 2 runs (129 to 139 atoms): 134 to 218 s each on 16 vCPUs (AMD EPYC).", "optB88-vdW single point on a slab in our DFT code, with a search for lower electronic states, 2 runs (129 to 139 atoms): 62 to 70 s each on 16 vCPUs (AMD EPYC).", "RPBE single point on a slab in our DFT code, with a search for lower electronic states, 2 runs (129 to 139 atoms): 56 to 95 s each on 16 vCPUs (AMD EPYC, Intel Xeon).", "rev-vdW-DF2 force constants of an adsorbate by finite differences in our DFT code, 2 runs (139 atoms): 479 to 1,531 s each on 16 vCPUs (AMD EPYC, Intel Xeon)."]}